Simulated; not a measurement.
{"formula": "La2MnTiO6", "space_group": "P2_1/c", "property": "orbital make-up of the electronic states", "method": {"name": "r²SCAN+U (U = 1.7 eV on Mn and 1.4 eV on Ti), with Löwdin's projections of the states", "program": "our DFT code", "known_error": "In our tests on eleven compounds of Cr to Ni, VASP's U, which acts on other orbitals than our DFT code's, gave the d states 1 to 9 points more of the valence edge, in one made the lowest empty state another band's, and moved the d states' centre up by up to 0.4 eV and the anion's p down by up to 0.6 in the five where those were compared, while another choice of orbitals often changes a share by 10 to 60% of itself."}, "notes": ["Our DFT code projects the states on free atoms' orbitals, made orthogonal by Löwdin's method, and our own script averages over energy, so counts and shares are approximate.", "A shell's centre is the mean energy of the middle 80% of its filled states, over all its element's atoms, and its marks are the means around their 10% and 90% points. Its count includes its share of the bonds, so a formally empty shell has one too.", "What a shell has below the lowest energy that is counted, as in the 2s bands of N, O and F, is left out, so its count can be short.", "Energies are from the valence-band top, and states are counted down to −12 eV. A shell may have gaps between its marks, so its centre is a mean and needn't be a level. Weight in a distant band can pull a mark far out, and the centre too.", "The U lowers the filled states of the shell that it acts on and raises the empty ones, so these figures depend on its size.", "The shares of the highest filled and the lowest empty state are means over any states that are degenerate with them. Those within 0.3 eV can differ, since a flatter band nearby can outweigh that state.", "The rest of the states lies in shells that aren't named, such as most elements' outer s, or in no orbital, as between the atoms. Most metals' empty p shells aren't projected on, so their neighbours' counts and shares take in part of that weight.", "The d shell of La is wide enough to take in part of the neighbours' states, so its weight in the filled states can be too high.", "The f shell of La is empty in the free atom, so its count is mixed in from other states, and its weight in the filled states depends much on the projection.", "r²SCAN puts the empty f levels of La too low, so their share of the lowest empty states can be too high.", "The remaining notes are on the crystal's structure and ground state.", "In our tests on oxides of divalent Mn or Ni, the gap in r²SCAN with a U was mostly too narrow, by up to 1.8 eV.", "r²SCAN+U can choose the wrong magnetic order, or give one to a crystal that really has none."], "values": {"filled_shells": {"La 5d": {"electrons_per_atom": 1.2, "centre_eV": -3.99, "lower_mark_eV": -5.3, "upper_mark_eV": -2.3}, "La 4f": {"electrons_per_atom": 0.2, "centre_eV": -3.01, "lower_mark_eV": -4.7, "upper_mark_eV": -1.8}, "Mn 3d": {"electrons_per_atom": 5.2, "centre_eV": -2.46, "lower_mark_eV": -5.0, "upper_mark_eV": -0.1}, "Ti 3d": {"electrons_per_atom": 1.9, "centre_eV": -4.33, "lower_mark_eV": -5.4, "upper_mark_eV": -2.2}, "O 2p": {"electrons_per_atom": 4.9, "centre_eV": -3.45, "lower_mark_eV": -5.1, "upper_mark_eV": -1.9}}, "shares_within_0.3_eV_of_the_valence_band_top_percent": {"Mn 3d": 52, "O 2p": 38, "Ti 3d": 5, "La 5d": 1, "La 4f": 1, "the rest": 4}, "shares_within_0.3_eV_of_the_conduction_band_bottom_percent": {"Ti 3d": 71, "O 2p": 11, "La 4f": 7, "La 5d": 7, "Mn 3d": 3, "the rest": 3}, "shares_of_the_highest_filled_state_percent": {"Mn 3d": 52, "O 2p": 41, "La 5d": 1, "La 4f": 1, "Ti 3d": 1, "the rest": 5}, "shares_of_the_lowest_empty_state_percent": {"Ti 3d": 67, "La 4f": 10, "O 2p": 8, "Mn 3d": 6, "La 5d": 6, "the rest": 3}}, "structure": {"cell": {"a": 5.606, "b": 5.723, "c": 9.736, "beta": 125.04}, "sites": [["La", "4e", 0.259, 0.0447, 0.7492], ["Mn", "2a", 0, 0, 0], ["Ti", "2d", 0.5, 0, 0.5], ["O", "4e", 0.1718, 0.0281, 0.2621], ["O", "4e", 0.2644, 0.6944, 0.0457], ["O", "4e", 0.3576, 0.2181, 0.0502]], "relaxed_in": "r²SCAN+U (U = 1.7 eV on Mn and 1.4 eV on Ti)", "starting_structure": "a calculated one from the Materials Project"}, "ground_state": {"method": "r²SCAN+U", "program": "our DFT code", "energy_above_hull_meV_per_atom": 0, "magnetic_order": "antiferromagnetic"}, "run_times": {"this_property": ["Our DFT code, r²SCAN+U single point with density of states (40 atoms, 45 k-points, 360-point k-mesh for the density of states, spin-polarised): 2.8 min on 16 vCPUs (AMD EPYC)."]}}